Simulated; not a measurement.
{"material": "amorphous Si₇₆N₂₄ at 2.615 g/cm³", "nominal_atomic_percent": {"N": 24.0, "Si": 76.0}, "how_its_cells_were_made": "Learned potentials (NEPs) cooled 6 melts of about 100 atoms (starting temperature 2800 to 3300 K) at 5 to 320 K/ps, at the stated density. Of several coolings of each, the amorphous one of lowest energy was annealed by the learned potential PET-MAD. The amorphous ones were 6 from NEP89. VASP, in r²SCAN+rVV10 without spin, then relaxed each glass's atoms at 0 K. Springs hindered gas molecules from forming while it was hot. The density is an input. So fast a quench leaves far more dangling bonds than a real film has, and the composition may really crystallise or unmix.", "cell": "Number 3 of 6. One cell's values scatter about the glass's.", "atoms_in_the_cell": {"N": 24, "Si": 76}, "structure": {"method": "A learned potential's quench, last relaxed in r²SCAN+rVV10 by our DFT code.", "cubic_cell_side_angstrom": 11.62, "positions_angstrom": {"N": [[4.81, 10.82, 11.2], [10.95, 10.33, 11.2], [7.74, 8.71, 7.3], [5.85, 6.7, 7.91], [10.73, 1.27, 5.54], [8.98, 10.83, 5.9], [4.68, 10.35, 7.21], [7.18, 9.6, 0.28], [7.31, 11.48, 7.9], [8.01, 2.0, 6.09], [2.11, 10.67, 10.69], [0.75, 8.72, 9.49], [1.21, 2.75, 4.53], [4.9, 7.99, 11.6], [3.58, 4.06, 3.67], [6.35, 4.29, 6.4], [8.76, 0.9, 3.62], [6.06, 9.29, 9.34], [4.15, 6.39, 2.27], [4.65, 6.26, 5.18], [2.97, 9.88, 1.54], [3.1, 0.95, 0.75], [7.81, 4.06, 3.99], [9.82, 10.06, 8.66]], "Si": [[2.49, 0.06, 9.29], [6.86, 5.01, 2.93], [7.24, 3.89, 0.94], [1.18, 10.24, 6.14], [1.72, 1.88, 11.33], [5.83, 10.76, 8.43], [4.78, 0.52, 9.99], [1.29, 11.1, 3.71], [4.2, 9.53, 2.71], [4.12, 1.65, 5.63], [1.84, 4.05, 3.55], [6.01, 6.04, 6.31], [9.53, 9.63, 4.71], [5.38, 2.93, 7.1], [1.63, 8.74, 1.39], [11.43, 9.44, 2.81], [10.15, 6.4, 9.3], [4.53, 1.98, 0.18], [9.89, 1.98, 2.79], [2.32, 5.62, 11.44], [2.44, 6.57, 1.92], [9.99, 4.26, 8.22], [3.01, 10.05, 7.73], [9.58, 4.15, 3.65], [11.04, 7.18, 3.43], [9.06, 0.85, 5.33], [10.88, 8.58, 8.58], [0.39, 3.5, 9.0], [7.98, 11.09, 0.7], [7.69, 7.71, 5.83], [7.24, 1.61, 7.61], [5.16, 7.68, 1.71], [9.94, 4.74, 5.95], [2.34, 8.14, 8.93], [6.89, 7.95, 8.61], [7.36, 7.22, 2.36], [8.18, 3.0, 9.23], [0.08, 1.51, 4.1], [1.82, 6.66, 7.21], [4.19, 2.44, 3.47], [3.14, 7.14, 5.38], [5.73, 9.39, 11.02], [4.59, 11.0, 5.6], [3.82, 7.14, 10.5], [2.43, 1.22, 2.4], [0.07, 8.15, 6.49], [1.08, 3.06, 1.6], [4.66, 5.4, 3.62], [10.0, 9.89, 0.98], [0.85, 9.57, 10.97], [7.33, 0.52, 2.69], [0.43, 1.15, 9.13], [7.42, 8.92, 3.9], [1.89, 4.3, 7.45], [3.23, 3.58, 10.81], [3.27, 10.89, 0.26], [9.27, 2.63, 0.67], [8.12, 6.78, 10.31], [1.94, 2.39, 6.07], [0.21, 5.25, 10.52], [9.93, 7.09, 5.46], [3.88, 3.91, 8.58], [5.11, 5.73, 9.19], [3.06, 9.47, 4.73], [1.43, 6.24, 3.97], [5.94, 10.68, 3.75], [5.95, 2.22, 1.96], [8.32, 8.23, 0.54], [7.83, 3.74, 5.68], [0.27, 0.8, 6.77], [9.84, 5.82, 2.03], [6.93, 4.71, 10.4], [8.67, 1.1, 10.68], [10.34, 11.28, 9.86], [10.9, 4.26, 0.75], [8.52, 10.27, 7.46]]}}, "density": {"method": "It's an input.", "g_per_cm3": 2.62}, "pressure": {"method": "The static pressure at that density, in r²SCAN+rVV10 by our DFT code.", "known_error": "It was within 1.5 GPa of VASP's in 19 films. It depends on the quench, and isn't a prediction of a deposited film's stress.", "gpa": 3.0}, "thermal_conductivity": {"method": "Calculated by the harmonic theory of Allen and Feldman, in r²SCAN+rVV10 without spin, by our plane-wave PAW DFT code. That relaxed the cell's atoms again at its volume, to 0.003 eV/Å, and found its force constants by perturbation theory, at 500 eV and the k-point (¼, ¼, ¼). They were interpolated to 4×4×4 wavevectors. The long-ranged forces of the Born charges are left out in this cell, where the filled and empty levels at that k-point, which may be a defect's, lie within 0.5 eV, and the levels there are smeared by 0.05 eV. A mode's diffusivity sums its couplings to the others by the heat flux, and we gave that sum's delta function a Gaussian's standard deviation of 1.3 meV, which is four spacings of the lower half of the modes. The modes have Bose–Einstein statistics, and the structure is frozen at every temperature. Anharmonicity, the long free paths of sound waves, any electrons' heat and a film's interfaces are left out.", "known_error": "It failed its check, and can read far too low. For 17 films of silicon nitride, silicon and carbon at room temperature, it gave a median 0.7 of the measured value, and 0.4 to 1.0 for eight in ten. It told them apart no better than one constant does. Hydrogenated silicon came out at a third of the measured value, and a bulk diamond-like carbon at under a tenth. Three carbon films read 0.8 to 1.5 at room temperature, and 0.4 to 0.9 at 100 K.", "cautions": ["Some of these results are doubtful; see the notes after them."], "at_300_k_w_per_m_k": 0.843, "along_x_y_and_z_at_300_k_w_per_m_k": [0.814, 0.906, 0.811], "by_temperature_w_per_m_k": {"100 K": 0.444, "150 K": 0.621, "200 K": 0.731, "250 K": 0.799, "300 K": 0.843, "400 K": 0.895, "500 K": 0.921, "600 K": 0.937}, "notes_on_the_results": {"cautions": ["In this cell, halving or doubling the Gaussian changes the value at 100 K by 14%."]}}, "run_times": ["r²SCAN+rVV10 relaxation, perturbation theory and Allen–Feldman sums in our DFT code (100 atoms): 545 s on 16 vCPUs (AMD EPYC)."]}